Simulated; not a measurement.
{"material": "amorphous Al₅₄Si₄₆ oxide", "nominal_atomic_percent": {"Al": 19.78, "O": 63.37, "Si": 16.85}, "how_its_cells_were_made": "The learned potential PET-MAD-S 1.6 cooled 6 melts of about 101 atoms (starting temperature 3800 to 4200 K) at 84 to 92 K/ps, with its pressure corrected to DFT's, to 45% of their starting temperature, and then to 300 K in a few ps. VASP, in r²SCAN+rVV10 without spin, then relaxed each glass's atoms and volume at 0 K. Springs kept the hot anions from pairing. So fast a quench leaves more disorder than a real glass has, and the composition may really crystallise or unmix.", "cell": "Number 6 of 6. One cell's values scatter about the glass's.", "atoms_in_the_cell": {"Al": 20, "O": 64, "Si": 17}, "structure": {"method": "A learned potential's quench, last relaxed in r²SCAN+rVV10 by our DFT code.", "cubic_cell_side_angstrom": 10.937, "positions_angstrom": {"Al": [[6.66, 5.04, 9.67], [8.37, 6.43, 8.05], [5.64, 10.18, 6.33], [0.16, 6.06, 2.59], [10.11, 3.24, 3.23], [7.25, 8.21, 10.31], [7.97, 5.46, 1.79], [3.93, 7.75, 4.57], [1.17, 8.81, 2.25], [2.46, 5.41, 4.83], [4.97, 1.47, 1.45], [9.03, 8.99, 3.66], [4.79, 2.48, 9.38], [1.62, 1.83, 9.67], [9.55, 1.01, 10.08], [5.42, 5.46, 4.04], [2.81, 3.01, 0.9], [5.53, 8.26, 8.32], [2.71, 0.72, 3.12], [0.17, 0.15, 7.54]], "O": [[6.85, 0.34, 5.9], [9.94, 7.04, 7.96], [6.71, 10.49, 3.45], [9.86, 3.49, 7.49], [6.19, 3.99, 4.35], [5.87, 1.2, 8.95], [10.25, 0.25, 0.53], [8.28, 4.89, 8.88], [10.18, 1.09, 6.43], [10.38, 9.63, 8.09], [6.41, 8.08, 0.83], [6.2, 2.4, 2.23], [4.31, 2.49, 0.11], [6.23, 9.43, 9.46], [7.9, 7.99, 4.53], [10.85, 4.8, 9.49], [7.17, 5.28, 0.32], [7.67, 6.28, 6.51], [1.49, 1.72, 0.52], [4.13, 6.8, 0.97], [0.09, 4.41, 2.38], [0.89, 6.19, 4.37], [2.02, 6.11, 10.46], [1.86, 10.75, 7.26], [8.09, 0.12, 9.9], [8.73, 9.03, 1.97], [4.44, 10.19, 7.58], [10.74, 1.74, 2.65], [4.11, 7.33, 8.24], [5.79, 0.23, 0.48], [3.37, 2.06, 2.28], [6.32, 6.11, 2.6], [8.91, 7.94, 10.47], [2.11, 1.26, 4.61], [5.4, 4.07, 9.06], [9.23, 2.73, 10.05], [0.17, 8.58, 0.86], [1.44, 10.64, 2.23], [8.35, 3.99, 2.77], [0.26, 8.31, 6.03], [3.75, 6.04, 3.8], [2.27, 8.5, 3.99], [1.27, 2.65, 6.74], [0.16, 1.12, 9.06], [2.92, 3.82, 5.16], [10.8, 8.32, 3.52], [9.48, 6.56, 1.8], [4.93, 8.31, 2.92], [6.43, 8.61, 6.79], [2.16, 5.4, 8.0], [2.12, 3.52, 9.91], [1.53, 7.91, 8.18], [6.8, 6.98, 9.02], [3.19, 1.32, 8.98], [4.7, 9.5, 4.95], [9.08, 10.49, 4.47], [1.64, 6.95, 1.97], [10.35, 3.37, 4.93], [7.95, 1.91, 4.12], [2.78, 4.6, 1.53], [5.55, 6.88, 5.14], [3.74, 1.62, 6.54], [2.82, 6.89, 5.98], [4.23, 10.82, 2.7]], "Si": [[0.4, 0.86, 1.48], [2.67, 6.08, 1.01], [9.58, 8.14, 0.97], [9.59, 3.88, 9.01], [3.29, 0.42, 7.59], [0.93, 7.83, 4.7], [5.46, 7.25, 1.74], [7.72, 0.37, 4.55], [1.52, 4.96, 9.44], [2.51, 2.36, 5.71], [6.49, 0.13, 9.97], [5.26, 9.86, 3.42], [7.07, 3.05, 3.37], [6.99, 7.44, 5.7], [0.01, 8.23, 7.67], [10.59, 2.63, 6.32], [2.69, 6.91, 7.66]]}}, "density": {"method": "The volume that VASP's r²SCAN+rVV10 gave after the learned potential's quench.", "known_error": "It was 4% from the measured density (root mean square) in 45 oxide glasses and dense films.", "g_per_cm3": 2.59}, "thermal_conductivity": {"method": "Calculated by the harmonic theory of Allen and Feldman, in r²SCAN+rVV10 without spin, by our plane-wave PAW DFT code. That relaxed the cell's atoms again at its volume, to 0.003 eV/Å, and found its force constants by perturbation theory, at 500 eV and Γ. They were interpolated to 4×4×4 wavevectors, with the long-ranged forces of the Born charges. A mode's diffusivity sums its couplings to the others by the heat flux, and we gave that sum's delta function a Gaussian's standard deviation of 1.5 meV, which is four spacings of the lower half of the modes. The modes have Bose–Einstein statistics, and the structure is frozen at every temperature. Anharmonicity, the long free paths of sound waves, any electrons' heat and a film's interfaces are left out.", "known_error": "It usually reads low, and it failed its check on films. For about 55 bulk oxide glasses at room temperature, it gave a median 0.8 of the measured value, and 0.65 to 1.1 for eight in ten. About a quarter of those were measured as diffusivities, which we multiplied by our own heat capacities. For 19 oxide and nitride films the median was 0.8 too, but that range was 0.5 to 1.6, and it predicted the changes between one laboratory's films no better than assuming none. In–Zn and In–Ga–Zn oxides read 0.45 to 0.75, and no oxide of Hf or Zr could be checked. Other temperatures are nearly unchecked, and the cold values can be much lower still, as Si₃N₄'s was at 100 K.", "at_300_k_w_per_m_k": 0.975, "along_x_y_and_z_at_300_k_w_per_m_k": [0.997, 1.05, 0.876], "by_temperature_w_per_m_k": {"100 K": 0.455, "150 K": 0.652, "200 K": 0.794, "250 K": 0.897, "300 K": 0.975, "400 K": 1.08, "500 K": 1.14, "600 K": 1.18}}, "dielectric_response": {"method": "Perturbation theory in r²SCAN+rVV10 by our DFT code, on a shifted 2×2×2 mesh, with the ions' part from the harmonic modes at Γ. One soft mode can dominate that part in a cell.", "known_error": "These weren't themselves checked against measurements. In 356 oxide cells both constants were a median 2% above those of a method in VASP, whose static constant erred by about 25% against measured oxides. That one was 1.6 to 1.8 times too high for five of nine films with much La or Zr, and only 0.4 to 0.6 of the four highest measured constants, those of Nb₂O₅, SrTa₂O₆, LaLuO₃ and a bismuth borate.", "electronic_dielectric_constant": 2.43, "static_dielectric_constant": 5.87, "mean_born_charges_e": {"Al": 2.71, "O": -1.68, "Si": 3.15}}, "run_times": ["r²SCAN+rVV10 relaxation, perturbation theory with a field and Allen–Feldman sums in our DFT code (101 atoms): 476 s on 16 vCPUs (AMD EPYC)."]}